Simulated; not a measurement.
{"formula": "Cs2Al2O(PO4)2", "space_group": "P-1", "property": "phonon spectrum", "method": {"name": "harmonic phonons by finite displacements in r²SCAN", "program": "The DFT code for the forces and phonopy 4.13 for the interpolation, with our own scripts for the force constants and sums", "known_error": "In our tests of r²SCAN on insulators without moments, the highest optical frequency at Γ, without any longitudinal shift, was typically 1.3% from the measured one (91 crystals) and the entropy at 298 K 1.2% (62), with nine in ten within about 6 and 4%, but one soft polar mode was 30% too low."}, "notes": ["The force constants are from frozen waves at 8 distinct wavevectors, on a superlattice that is at least 9 Å across.", "The LO–TO splitting is from Born charges and ε∞ found by perturbation theory with r²SCAN.", "The optical frequencies at Γ are without the shift of the longitudinal modes.", "On a superlattice under 10 Å across the displacements may be off by 5% or more, since it has few of the long waves on which they rest.", "The sums over the modes are given whether or not the crystal survives to each temperature, and leave out anharmonicity and thermal expansion.", "An instability between the calculated wavevectors could be missed, as could a weak one to a uniform strain.", "The Debye temperature is that of a Debye spectrum with the same mean frequency, and can lie far from the usual one, which rests on the sound waves.", "The dispersion's lines are in the reciprocal axes of the conventional cell, and run from Γ up to the wave that doubles the primitive cell. A point with * is interpolated, which is least sure for the lowest branches, and can make a real mode imaginary. At ζ = 0 the longitudinal modes have their shift for that direction. On a superlattice under 10 Å across, a low mode with * can be off by half or more, as one was in our test of HfVGe.", "Wavevectors q are in the reciprocal axes of the conventional cell.", "The remaining notes are on the crystal's structure and ground state.", "The gap in r²SCAN is typically 20 to 30% too narrow, by our tests."], "structure": {"cell": {"a": 4.928, "b": 7.148, "c": 8.073, "alpha": 96.43, "beta": 106.9, "gamma": 108.73}, "sites": [["Cs", "2i", 0.2278, 0.7983, 0.6504], ["Al", "2i", 0.1525, 0.2362, 0.969], ["P", "2i", 0.384, 0.6488, 0.2256], ["O", "1a", 0, 0, 0], ["O", "2i", 0.0893, 0.696, 0.2002], ["O", "2i", 0.2804, 0.4143, 0.1724], ["O", "2i", 0.4001, 0.2643, 0.5876], ["O", "2i", 0.4805, 0.2605, 0.9125]], "relaxed_in": "r²SCAN", "starting_structure": "a calculated one from the Materials Project"}, "values": {"has_imaginary_modes": false, "highest_frequency_cm-1": 1238, "optical_frequencies_at_gamma_cm-1": [39, 54, 61, 65, 73, 79, 93, 105, 125, 136, 160, 183, 209, 221, 252, 269, 309, 350, 361, 386, 395, 424, 435, 476, 520, 529, 549, 567, 644, 647, 696, 714, 717, 1002, 1004, 1007, 1008, 1037, 1038, 1102, 1182, 1209], "highest_longitudinal_frequency_at_gamma_cm-1": 1236, "frequencies_at_zone_boundary_cm-1": {"q = (1/2, 1/2, 1/2)": [23, 45, 49, 59, 63, 64, 67, 78, 101, 101, 129, 157, 158, 170, 172, 217, 243, 273, 277, 296, 312, 361, 391, 404, 411, 452, 476, 502, 523, 527, 603, 608, 682, 704, 714, 744, 1003, 1010, 1011, 1038, 1041, 1097, 1101, 1185, 1195], "q = (0, 1/2, 0)": [28, 34, 38, 47, 50, 52, 71, 87, 90, 91, 95, 127, 150, 166, 188, 203, 212, 246, 275, 289, 364, 383, 393, 401, 410, 461, 465, 524, 531, 558, 561, 593, 687, 697, 716, 722, 1001, 1005, 1008, 1028, 1035, 1073, 1129, 1198, 1206], "q = (1/2, 1/2, 0)": [29, 44, 46, 52, 59, 68, 69, 77, 101, 106, 132, 159, 160, 165, 172, 213, 245, 272, 276, 300, 315, 358, 393, 405, 410, 453, 476, 503, 519, 528, 603, 608, 679, 703, 718, 744, 1004, 1009, 1013, 1038, 1039, 1095, 1103, 1190, 1190], "q = (0, 1/2, 1/2)": [32, 47, 49, 52, 57, 60, 67, 76, 87, 89, 94, 127, 158, 162, 188, 201, 210, 244, 279, 289, 362, 384, 392, 402, 409, 457, 463, 515, 532, 556, 561, 598, 688, 701, 716, 728, 1000, 1006, 1011, 1027, 1035, 1066, 1114, 1195, 1220], "q = (1/2, 0, 0)": [37, 38, 46, 58, 60, 60, 67, 75, 91, 96, 110, 153, 156, 199, 212, 223, 243, 243, 275, 295, 317, 351, 394, 407, 412, 447, 480, 513, 518, 553, 577, 619, 666, 711, 716, 738, 1005, 1011, 1013, 1033, 1041, 1085, 1112, 1188, 1196], "q = (0, 0, 1/2)": [37, 43, 48, 51, 59, 63, 66, 69, 72, 88, 107, 127, 135, 158, 181, 209, 221, 257, 269, 305, 354, 361, 386, 395, 424, 434, 478, 529, 536, 549, 575, 645, 651, 697, 717, 730, 1002, 1006, 1007, 1008, 1038, 1053, 1100, 1212, 1232], "q = (1/2, 0, 1/2)": [41, 45, 45, 53, 63, 66, 70, 72, 86, 96, 111, 157, 158, 192, 212, 223, 242, 243, 275, 293, 319, 355, 394, 406, 408, 448, 480, 511, 518, 554, 576, 620, 664, 712, 714, 739, 1005, 1011, 1013, 1037, 1038, 1087, 1116, 1187, 1192]}, "dispersion_cm-1": {"(ζ, 0, 0)": {"ζ = 0": [0, 0, 0, 39, 54, 61, 66, 74, 93, 95, 105, 127, 136, 160, 183, 209, 224, 252, 272, 309, 350, 361, 388, 395, 435, 449, 488, 529, 533, 549, 578, 644, 647, 696, 717, 718, 1002, 1006, 1007, 1037, 1037, 1063, 1102, 1209, 1210], "ζ = 1/4*": [40, 44, 51, 56, 60, 65, 70, 73, 96, 102, 107, 123, 156, 175, 193, 206, 235, 248, 258, 312, 331, 357, 391, 405, 422, 449, 487, 518, 526, 545, 593, 623, 647, 704, 720, 733, 1003, 1008, 1013, 1031, 1041, 1075, 1104, 1197, 1206], "ζ = 1/2": [37, 38, 46, 58, 60, 60, 67, 75, 91, 96, 110, 153, 156, 199, 212, 223, 243, 243, 275, 295, 317, 351, 394, 407, 412, 447, 480, 513, 518, 553, 577, 619, 666, 711, 716, 738, 1005, 1011, 1013, 1033, 1041, 1085, 1112, 1188, 1196]}, "(0, ζ, 0)": {"ζ = 0": [0, 0, 0, 39, 54, 61, 72, 78, 86, 93, 105, 126, 136, 160, 183, 209, 221, 252, 274, 309, 361, 372, 386, 395, 428, 435, 476, 529, 533, 549, 571, 644, 648, 696, 715, 717, 1002, 1004, 1007, 1035, 1037, 1073, 1120, 1199, 1209], "ζ = 1/4*": [20, 27, 35, 48, 52, 62, 71, 80, 85, 96, 114, 120, 134, 159, 187, 193, 228, 264, 264, 295, 361, 385, 386, 396, 417, 448, 473, 529, 530, 552, 567, 612, 675, 697, 716, 719, 1001, 1005, 1007, 1031, 1036, 1073, 1124, 1198, 1207], "ζ = 1/2": [28, 34, 38, 47, 50, 52, 71, 87, 90, 91, 95, 127, 150, 166, 188, 203, 212, 246, 275, 289, 364, 383, 393, 401, 410, 461, 465, 524, 531, 558, 561, 593, 687, 697, 716, 722, 1001, 1005, 1008, 1028, 1035, 1073, 1129, 1198, 1206]}, "(0, 0, ζ)": {"ζ = 0": [0, 0, 0, 39, 54, 61, 65, 74, 93, 103, 105, 128, 136, 160, 184, 209, 221, 256, 269, 309, 351, 361, 387, 395, 424, 435, 477, 529, 535, 549, 575, 644, 650, 696, 717, 731, 1002, 1006, 1007, 1008, 1037, 1053, 1102, 1209, 1234], "ζ = 1/4*": [22, 28, 36, 46, 52, 60, 68, 70, 87, 95, 108, 127, 136, 159, 182, 209, 221, 256, 270, 307, 352, 361, 386, 395, 424, 435, 477, 529, 535, 549, 575, 645, 651, 697, 717, 731, 1002, 1006, 1008, 1008, 1037, 1053, 1101, 1210, 1233], "ζ = 1/2": [37, 43, 48, 51, 59, 63, 66, 69, 72, 88, 107, 127, 135, 158, 181, 209, 221, 257, 269, 305, 354, 361, 386, 395, 424, 434, 478, 529, 536, 549, 575, 645, 651, 697, 717, 730, 1002, 1006, 1007, 1008, 1038, 1053, 1100, 1212, 1232]}}, "density_of_states": {"bin_width_cm-1": 100, "percent_of_modes": [21, 12, 10, 8, 8, 9, 5, 6, 0, 0, 13, 5, 2]}, "mean_frequency_cm-1": 462, "mean_frequency_by_element_cm-1": {"Cs": 57, "Al": 488, "P": 646, "O": 505}, "debye_temperature_of_the_mean_frequency_K": 886, "widest_gap_cm-1": 252, "branch_groups": [{"branches": 27, "range_cm-1": [0, 492], "kinetic_energy_percent": {"O": 58, "Cs": 22, "Al": 12}}, {"branches": 9, "range_cm-1": [502, 748], "kinetic_energy_percent": {"O": 53, "Al": 28, "P": 19}}, {"branches": 7, "range_cm-1": [1000, 1134], "kinetic_energy_percent": {"O": 77, "P": 18}}, {"branches": 2, "range_cm-1": [1181, 1238], "kinetic_energy_percent": {"O": 57, "P": 42}}], "zero_point_energy_meV_per_atom": 85.9, "vibrational_free_energy_meV_per_atom": {"50 K": 85, "100 K": 82, "200 K": 70, "298 K": 50, "600 K": -40, "1000 K": -212}, "vibrational_entropy_J_per_K_mol_atoms": {"50 K": 3.5, "100 K": 8.2, "200 K": 15.7, "298 K": 21.7, "600 K": 35.3, "1000 K": 46.9}, "isochoric_heat_capacity_J_per_K_mol_atoms": {"50 K": 5.1, "100 K": 8.6, "200 K": 13.4, "298 K": 16.7, "600 K": 21.6, "1000 K": 23.6}, "isochoric_specific_heat_at_298_K_J_per_g_K": 0.476, "mean_on_site_force_constant_N_per_m": {"Cs": 29, "Al": 475, "P": 1046, "O": 363}, "rms_displacement_along_one_axis_at_298_K_Å": {"Cs": 0.15, "Al": 0.101, "P": 0.1, "O": 0.139}, "rms_displacement_along_one_axis_at_0_K_Å": {"Cs": 0.05, "Al": 0.047, "P": 0.044, "O": 0.066}, "rms_displacement_by_axis_at_298_K_Å": {"Cs": {"a": 0.143, "b": 0.159, "c": 0.151}, "Al": {"a": 0.093, "b": 0.086, "c": 0.113}, "P": {"a": 0.088, "b": 0.106, "c": 0.103}, "O": {"a": 0.13, "b": 0.142, "c": 0.137}}}, "ground_state": {"method": "r²SCAN", "program": "dft", "energy_above_hull_meV_per_atom": 0, "magnetic_order": "none"}, "notes_on_the_results": {"notes": ["The zone's boundary is listed only where a wave doubles the cell. The softest mode there has 58% of its kinetic energy on Cs and 28% on O. O moves furthest."]}, "run_times": {"this_property": ["r²SCAN single point, 49 runs (15 atoms, 64 k-points): 15 to 32 s each on 4 vCPUs (AMD EPYC), summing to 19 min.", "r²SCAN single point, 172 runs (30 atoms, 32 k-points): 11 to 21 s each on 16 vCPUs, summing to 42 min.", "r²SCAN DFPT permittivity and Born charges with their ground state (15 atoms, 48 k-points, further k-points of its own for the field's response): 17 s on 16 vCPUs (AMD EPYC).", "phonopy, phonon spectrum and thermal properties from given force constants (15 atoms): 16 s on 4 vCPUs (Intel Xeon).", "phonopy, phonon density of states from given force constants (15 atoms): 6 s on 4 vCPUs (Intel Xeon).", "phonopy, phonon dispersion from given force constants (15 atoms): 2 s on 4 vCPUs (Intel Xeon).", "Together these used 13 vCPU-hours."]}}